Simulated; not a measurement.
{"formula": "Pd3Tl2Se2", "space_group": "R-3m", "property": "electric field gradients and quadrupole couplings", "method": {"name": "r²SCAN", "program": "dft", "known_error": "In our tests on 74 crystals, 83 quadrupole couplings of various elements lay typically 10% from the measured ones, and within 25% four times in five, though small ones can be far off."}, "notes": ["The gradients are for atoms at rest. Vzz is the tensor's principal value of largest size. A site's number counts its element's sites in the structure's order.", "Spin–orbit coupling is left out, which can move the gradients at and beside Tl. In our tests it moved some heavy elements' by next to nothing, and Bi's in Bi₂Se₃ by over half.", "We haven't compared a gradient at Tl1 and Tl2 with measurement, so the known error doesn't cover it."], "caution": "Some of these results are doubtful; see the notes after them.", "values": {"sites": {"Pd": {"Vzz_1e21_V_per_m2": null}, "Tl1": {"Vzz_1e21_V_per_m2": -35.9, "asymmetry": 0.0}, "Tl2": {"Vzz_1e21_V_per_m2": 41.2, "asymmetry": 0.0}, "Se": {"Vzz_1e21_V_per_m2": -0.97, "asymmetry": 0.0, "Vzz_axis": "along c"}}}, "structure": {"cell": {"a": 5.844, "c": 15.101}, "sites": [["Pd", "9d", 0.5, 0, 0.5], ["Tl", "3a", 0, 0, 0], ["Tl", "3b", 0, 0, 0.5], ["Se", "6c", 0, 0, 0.2854]], "relaxed_in": "r²SCAN", "starting_structure": "a calculated one from the Materials Project"}, "ground_state": {"method": "r²SCAN", "program": "dft", "energy_above_hull_meV_per_atom": 0, "magnetic_order": "none"}, "notes_on_the_results": {"notes": ["In 10²¹ V/m², Vzz comes out as −3.35 (asymmetry 0.06) at Pd. That isn't given as a value, since it's what is left of large parts that cancel, on which our codes have disagreed.", "At Se, a coarser mesh of k-points changes the gradient by 8%.", "By Löwdin's projections, Se's p orbital along the axis of Vzz holds 1.47 electrons, and the two across it 1.45 each on average. These counts move charge from anions to cations, so they compare only between sites with like neighbours, and to about 0.03 electron. In our tests an imbalance of under 0.2 electron followed the gradient poorly.", "At Tl1 and Tl2, a coarser mesh of k-points may change the gradient by up to a quarter, or by 0.04 × 10²¹ V/m² where it is small."]}, "run_times": {"this_property": ["r²SCAN single point with electric field gradients (7 atoms, 14×14×14 k-mesh): 12 s on 16 vCPUs (AMD EPYC).", "r²SCAN single point with electric field gradients (7 atoms, 11×11×11 k-mesh): 18 s on 4 vCPUs (AMD EPYC).", "r²SCAN single point (7 atoms, 9×9×9 k-mesh): 17 s on 4 vCPUs (AMD EPYC).", "Together these used 5.5 vCPU-minutes."]}}